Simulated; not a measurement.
{"formula": "ZnGa2S4", "space_group": "I-4", "property": "relaxed structure and ground state", "method": {"name": "LDA", "program": "dft", "in_general": "The crystal is relaxed with density functional theory in a plane-wave PAW code, using LDA, the local density approximation, with spin. DFT starts from a learned potential's guess (PET-MAD or PET-OMat) where that lies near the starting structure, and from the starting structure too where the guess goes far. A few collinear magnetic orders are tried wherever a moment survives, and the relaxation keeps the starting symmetry unless such an order lowers it. All this is at 0 K, for perfectly ordered crystals, without zero-point energy, spin–orbit coupling, a Hubbard U or long-range dispersion forces.", "caveats": ["Its PAW files were made for PBE, and in tests two programs' LDA formation energies typically differed by 0.01 eV per atom, and by 0.02 in oxides."]}, "structure": {"cell": {"a": 5.189, "c": 10.225}, "sites": [["Zn", "2a", 0, 0, 0], ["Ga", "2b", 0, 0, 0.5], ["Ga", "2c", 0, 0.5, 0.25], ["S", "8g", 0.2351, 0.2594, 0.6327]], "relaxed_in": "LDA", "starting_structure": "a calculated one from the Materials Project", "before_relaxation": {"space_group": "I-4", "cell": {"a": 5.309, "c": 10.415}, "sites": [["Zn", "2a", 0, 0, 0], ["Ga", "2b", 0, 0, 0.5], ["Ga", "2c", 0, 0.5, 0.25], ["S", "8g", 0.2409, 0.2506, 0.6301]]}}, "values": {"volume_Å3_per_atom": 19.67, "density_g_per_cm3": 4.02, "formation_energy_eV_per_atom": -0.77, "band_gap_eV": 2.34, "least_direct_gap_eV": 2.34, "magnetic_order": "none"}, "notes_on_the_results": {"notes": ["Relaxed ZnGa₂S₄: space group I-4, 7 atoms in the primitive cell, 19.67 Å³ per atom, 4.02 g/cm³", "Neighbours: Zn has 4 S at 2.30 Å [ZnS₄ tetrahedron]. Ga1 has 4 S at 2.27 Å [GaS₄ tetrahedron]. Ga2 has 4 S at 2.27 Å [GaS₄ tetrahedron, angles 106 to 116°]. S has 2 Ga at 2.27 Å and 1 Zn at 2.30 Å. The shortest Zn–Ga distance is 3.64 Å and Ga–Ga 3.64 Å.", "Formation energy: −0.770 eV per atom, from hcp Zn (space group P6_3/mmc), α-Ga (space group Cmce) and orthorhombic S₈ (space group Fddd).", "Magnetism: no moments survive from a start with parallel spins.", "Band gap (LDA): 2.34 eV, direct, at Γ."]}, "run_times": {"this_calculation": ["LDA single point, 2 runs (7 atoms): 4 s (75 k-points, spin-polarised) and 5 s (245 k-points) on 4 vCPUs (AMD EPYC).", "LDA relaxation (7 atoms, 75 k-points, 6 steps): 5 s on 4 vCPUs (AMD EPYC).", "LDA single point with band energies, 2 runs (7 atoms, 75 k-points): 4 s (bands at 13 k-points) and 7 s (bands at 80 k-points) on 4 vCPUs (AMD EPYC).", "Together these used 1.7 vCPU-minutes."]}}